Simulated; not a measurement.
{"formula": "Bi3MgZn2O8", "space_group": "P-1", "property": "orbital make-up of the electronic states", "method": {"name": "r²SCAN, with Löwdin's projections of the states", "program": "our DFT code", "known_error": "In our tests on 61 crystals, our DFT code and VASP agreed within 0.05 eV on a centre and 1 point on a share nine times in ten, but another choice of orbitals often changes a share by 10 to 60% of itself, and typically moves a centre by 0.1 eV, or by 0.3 for an early metal's d and 0.7 for a metal's p."}, "notes": ["Our DFT code projects the states on free atoms' orbitals, made orthogonal by Löwdin's method, and our own script averages over energy, so counts and shares are approximate.", "A shell's centre is the mean energy of the middle 80% of its filled states, over all its element's atoms, and its marks are the means around their 10% and 90% points. Its count includes its share of the bonds, so a formally empty shell has one too.", "What a shell has below the lowest energy that is counted, as in the 2s bands of N, O and F, is left out, so its count can be short.", "In our tests against measurement (in arXiv:1505.05245 and arXiv:2007.11150), r²SCAN put the d states of Zn and Cd 1.6 to 3.2 eV too high.", "Energies are from the Fermi level, and states are counted down to −12 eV, or −17 for Bi 6s and Zn 3d. A shell may have gaps between its marks, so its centre is a mean and needn't be a level. Weight in a distant band can pull a mark far out, and the centre too.", "Densities of states are of both spins, and are converged to about 5%, except beside narrow peaks and in dips. Those at the Fermi level are averaged over about 0.1 eV, so beside a steep edge they take in its tail.", "The rest of the states lies in shells that aren't named, such as most elements' outer s, or in no orbital, as between the atoms. Most metals' empty p shells aren't projected on, so their neighbours' counts and shares take in part of that weight.", "These states are calculated without spin–orbit coupling, which would split Bi 6p.", "The remaining notes are on the crystal's structure and ground state.", "Without a U, r²SCAN can turn an insulating oxide or halide with moments into a metal.", "r²SCAN can give a metal moments that are too large, or that the real one lacks, and can choose the wrong order."], "caution": "The crystal's structure or ground state is in some doubt; see the notes after the results.", "structure": {"cell": {"a": 5.295, "b": 6.393, "c": 6.637, "alpha": 100.73, "beta": 112.01, "gamma": 91.09}, "sites": [["Bi", "1a", 0, 0, 0], ["Bi", "2i", 0.2912, 0.6856, 0.5717], ["Mg", "1c", 0, 0.5, 0], ["Zn", "2i", 0.3809, 0.2423, 0.8349], ["O", "2i", 0.1342, 0.4554, 0.71], ["O", "2i", 0.1677, 0.9511, 0.7309], ["O", "2i", 0.2666, 0.7705, 0.1733], ["O", "2i", 0.3004, 0.2943, 0.1138]], "relaxed_in": "r²SCAN", "starting_structure": "a calculated one from the Materials Project"}, "values": {"filled_shells": {"Bi 6s": {"electrons_per_atom": 1.6, "centre_eV": -9.31, "lower_mark_eV": -11.1, "upper_mark_eV": -1.8}, "Bi 6p": {"electrons_per_atom": 1.4, "centre_eV": -4.73, "lower_mark_eV": -6.5, "upper_mark_eV": -2.4}, "Zn 3d": {"electrons_per_atom": 9.9, "centre_eV": -5.86, "lower_mark_eV": -6.5, "upper_mark_eV": -3.4}, "O 2p": {"electrons_per_atom": 5.1, "centre_eV": -3.63, "lower_mark_eV": -6.5, "upper_mark_eV": -1.9}}, "states_at_the_fermi_level_per_eV_per_atom": 0.2, "mean_states_per_eV_per_atom_in_ranges_from_the_fermi_level": {"−1.5 to 0 eV": 0.15, "−0.3 to 0 eV": 0.18, "0 to 0.3 eV": 0.17, "0 to 1.5 eV": 0.048}, "shares_at_the_fermi_level_percent": {"O 2p": 65, "Bi 6s": 23, "Bi 6p": 6, "Zn 3d": 1, "the rest": 5}, "states_at_the_fermi_level_per_eV_per_atom_of_its_element": {"Bi 6s": 0.21, "Bi 6p": 0.052, "Zn 3d": 0.02, "O 2p": 0.22}}, "ground_state": {"method": "r²SCAN", "program": "our DFT code", "energy_above_hull_meV_per_atom": 78, "magnetic_order": "ferromagnetic", "kind_of_order_is_decided_in_this_method": false}, "notes_on_the_results": {"notes": ["Within 1.5 eV of the Fermi level the density of states, per eV and atom and averaged over about 0.1 eV, is highest (0.54) at −1.45 eV. Within 1.5 eV of the Fermi level it is lowest (0.000) at +1.30 eV.", "The remaining notes are on the crystal's structure and ground state.", "The magnetic order is undecided, since no order with opposed spins was tried.", "The ground state's Fermi level lies about 0.7 eV above a gap of about 0.3 eV, with 1 electron between them for every 14 atoms, and about 0.7 eV below a gap of about 1.3 eV, with 1 hole between them for every 14 atoms.", "By the formula's charges, its Bi has a partly filled s shell, so in the real crystal those ions may split into two valences, and have no moments. In our tests the lowest forms of BaBiO₃, SrBiO₃ and BiO₂ had two Bi sites and no moments."]}, "run_times": {"this_property": ["Our DFT code, r²SCAN single point with density of states (14 atoms, 252 k-points, 1,694-point k-mesh for the density of states, spin-polarised): 2.8 min on 16 vCPUs (AMD EPYC)."]}}